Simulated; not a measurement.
{"material": "amorphous SiO₂/largely crystalline HfO₂ with an oxide layer of 50% Ce and 50% Sn", "family": "dipole layers between amorphous silica and largely crystalline hafnia", "design": {"dopant": "Sn", "codopant": "Ce", "share": 50}, "added_cations_1e14_per_cm2": {"Ce": 3.63, "Sn": 3.63}, "method": "Learned potentials made this structure. NEP89 quenched the two films, and PET-MAD relaxed them, and then, with every mass set to 25 u, melted the middle of the stack at 5000 K, held it at 3200 K for 4.5 ps, cooled it to 1400 K in 9 ps and then to 100 K, and relaxed it. r²SCAN at 500 eV (PAW, Γ point, dipole correction) then relaxed it for up to 12 steps, towards 0.12 eV/Å. Atoms tagged 0 stayed where the potentials put them, and those tagged 2 moved as one body. The undoped stacks' and crystalline oxides' values were calculated beforehand in the DFT code, with the same PAW files. A threshold shift is the vacuum step of a blank, which is the same stack with a layer of HfO₂, less this stack's.", "check_against_measurements": "This method missed its check: for six elements, differences between mean shifts were 0.32 V off, where 0.25 was allowed and predicting no change gives 0.44. That supports a large change's direction, and not its size. The other quantities are unchecked. No measured shift was compared for Ce. No measured shift was compared for Sn.", "limits": "There is no silicon channel, gate metal or fixed charge, and the layer was put at the interface by hand. The potentials have no explicit long-range electrostatics. PET-MAD's energies favour large dipoles more than r²SCAN's do, so it probably exaggerates differences between layers. The slab's free faces can set its gap. The melt's height is fixed by an assumed volume for each oxide, which the added thickness mostly repeats.", "note": "This is one small glass. Its step scatters from glass to glass by 0.6 to 1.2 V, depending on the layer, so only the mean of many is a prediction. A state's shares are as the DFT code divides it among the atoms, and another division would give other shares.", "zero_of_the_shifts": "The blank only adds HfO₂ to HfO₂, which should shift nothing, yet its vacuum step lies 0.26 ± 0.05 V from that of the stack with no layer, for an unknown cause. So the zero of these shifts is unsure by about that much, and those from the blank were mostly more negative than the measured ones.", "threshold_shift_of_all_cells_V": {"mean": -0.331, "standard_error": 0.055, "cells": 119, "mean_from_the_stack_with_no_layer": -0.073}, "r2SCAN": {"vacuum_step_hafnia_less_silica_eV": -1.434, "slab_gap_eV": 1.112, "highest_filled_state_shares": {"Si": 0.02, "O": 0.93, "Hf": 0.01, "Sn": 0.0, "Ce": 0.04}, "lowest_empty_state_shares": {"Si": 0.0, "O": 0.04, "Hf": 0.0, "Sn": 0.0, "Ce": 0.96}, "threshold_shift_V": -0.648, "largest_force_left_eV_per_angstrom": 0.778, "dopants": {"Ce": {"effective_coordination_number": 4.2, "oxygen_bond_angstrom": 2.2, "share_of_its_oxygens_on_Si": 0.44, "share_of_its_oxygens_on_Hf": 0.25}, "Sn": {"effective_coordination_number": 4.79, "oxygen_bond_angstrom": 2.017, "share_of_its_oxygens_on_Si": 0.22, "share_of_its_oxygens_on_Hf": 0.44}}, "Si_O_Si_bridges": 42, "oxygens_on_one_Si": 12, "O_O_bonds": 0}, "structure_from_the_learned_potentials": {"cell_angstrom": [10.5, 10.5, 29.0], "elements": "Si Si Si O O Si O Si O O O O O Si O Si O Si O O O Si O O Si O O O O O Si Si Si O Si Si O Si O O O O Si O Si O O O O O Si Si O O O Si Si O O O Si O O Si O O O O O O O O Hf O O O Hf O O O O O O O O O O O Hf Hf O O O O Hf O Hf Hf Hf Hf Hf O O O O Hf O Hf O Hf Hf O O O O Hf O O Hf O Hf Hf Hf O O Hf Hf O Hf Hf O O O O Hf O O O O O O O O O O O Sn Sn O Ce Sn O O Ce O O O O Ce O O O Ce Sn O O O O", "tags": "100000100111101010100010000011111100110000011010001111111110111101101000122212212212222111111221112121211212122211211122211221112212212111221221111111111111111111111111", "positions_angstrom": [[4.54, 6.352, 11.651], [4.351, 6.326, 8.604], [2.448, 8.462, 7.755], [2.838, 4.144, 5.915], [7.627, 9.33, 5.057], [5.653, 1.527, 7.504], [5.103, 0.813, 8.851], [7.677, 0.293, 5.752], [6.146, 0.677, 6.185], [2.346, 2.309, 12.284], [8.138, 7.872, 12.143], [3.906, 6.246, 10.168], [4.13, 3.683, 14.942], [7.079, 5.138, 5.857], [8.276, 9.963, 13.626], [1.261, 4.443, 6.165], [1.741, 3.798, 10.18], [0.442, 7.311, 6.106], [4.276, 5.14, 12.695], [1.574, 8.473, 6.371], [0.241, 3.421, 5.364], [9.214, 2.897, 5.68], [8.584, 5.276, 11.748], [8.537, 1.519, 5.021], [8.112, 7.9, 5.687], [5.745, 7.101, 8.446], [7.882, 7.853, 7.308], [10.353, 6.924, 7.556], [9.651, 3.847, 9.78], [7.725, 10.131, 10.981], [0.099, 7.532, 9.069], [4.878, 4.904, 14.22], [7.721, 6.558, 11.318], [0.393, 6.124, 9.851], [7.291, 6.694, 8.297], [4.309, 4.074, 6.593], [5.851, 9.381, 12.635], [7.457, 9.341, 12.403], [3.362, 9.729, 8.103], [4.557, 2.524, 6.906], [8.149, 4.062, 5.296], [8.451, 0.153, 7.169], [8.473, 1.536, 8.038], [9.566, 8.704, 9.554], [3.698, 0.168, 9.384], [7.405, 5.312, 7.449], [1.487, 8.367, 9.045], [3.285, 7.091, 7.669], [7.002, 2.208, 8.107], [9.685, 7.836, 5.253], [4.268, 9.318, 12.239], [8.452, 3.891, 10.883], [8.011, 6.662, 9.71], [4.281, 3.015, 10.616], [6.934, 3.935, 10.271], [7.88, 4.689, 14.924], [9.259, 10.137, 10.325], [9.175, 0.973, 9.385], [2.59, 1.276, 9.758], [4.376, 4.826, 8.028], [2.708, 2.62, 10.757], [6.124, 6.512, 11.505], [7.661, 5.051, 16.505], [0.567, 4.55, 9.372], [0.984, 4.418, 7.784], [10.34, 10.252, 11.505], [3.902, 7.697, 12.359], [9.368, 2.627, 7.278], [8.032, 10.009, 18.247], [7.318, 6.586, 5.123], [1.026, 5.926, 5.527], [5.529, 4.662, 5.668], [1.35, 9.922, 19.929], [3.806, 6.433, 22.157], [6.293, 1.186, 23.916], [3.806, 9.932, 22.158], [6.398, 2.986, 19.673], [6.335, 6.433, 21.959], [1.088, 6.429, 21.98], [5.199, 4.68, 20.366], [6.292, 4.684, 23.913], [3.493, 1.179, 23.977], [5.154, 1.197, 20.334], [8.733, 8.18, 23.979], [1.047, 4.679, 23.936], [6.293, 8.189, 23.909], [9.062, 2.926, 22.165], [5.018, 1.846, 13.107], [6.594, 9.897, 19.767], [3.186, 1.988, 14.103], [5.108, 8.166, 20.303], [0.129, 4.677, 20.463], [7.802, 2.77, 18.112], [6.335, 9.94, 21.955], [2.344, 6.43, 23.56], [7.604, 7.946, 19.554], [1.172, 6.358, 19.725], [8.946, 4.55, 18.04], [10.18, 1.177, 22.459], [9.086, 1.25, 18.629], [7.586, 9.931, 23.544], [2.412, 8.165, 20.064], [1.089, 9.931, 21.979], [3.264, 9.955, 13.321], [2.228, 4.548, 19.121], [2.344, 2.928, 23.559], [4.049, 8.448, 16.393], [10.177, 4.677, 22.462], [2.484, 1.19, 20.182], [7.585, 6.43, 23.546], [2.344, 9.93, 23.56], [9.062, 9.928, 22.163], [10.396, 8.277, 20.246], [7.607, 1.208, 20.059], [6.337, 2.929, 21.957], [1.233, 2.915, 19.83], [10.387, 4.66, 16.403], [4.972, 2.808, 18.3], [7.585, 2.927, 23.546], [3.493, 8.18, 23.976], [4.924, 4.682, 22.44], [3.932, 1.174, 18.691], [6.252, 6.374, 19.838], [1.09, 2.924, 21.977], [3.808, 2.931, 22.161], [9.292, 8.359, 18.412], [3.789, 8.196, 18.519], [0.581, 7.787, 13.823], [4.923, 8.184, 22.438], [4.925, 1.182, 22.439], [10.005, 6.338, 18.545], [1.048, 8.181, 23.937], [8.731, 4.677, 23.977], [5.284, 6.754, 18.089], [10.178, 8.18, 22.462], [7.591, 4.898, 19.509], [10.384, 1.132, 20.304], [0.106, 10.031, 18.29], [1.049, 1.182, 23.936], [8.735, 1.176, 23.978], [1.782, 3.323, 15.229], [9.063, 6.429, 22.167], [3.492, 4.681, 23.974], [9.426, 7.888, 16.486], [1.806, 6.196, 15.487], [3.166, 0.931, 15.789], [1.481, 0.503, 16.783], [10.317, 6.566, 15.341], [1.262, 9.416, 15.6], [6.101, 2.322, 11.459], [6.022, 7.446, 16.201], [2.398, 6.72, 18.026], [10.21, 3.043, 18.562], [2.529, 4.568, 16.901], [4.102, 9.817, 10.708], [8.815, 5.862, 14.306], [5.144, 9.97, 18.41], [8.552, 3.221, 14.694], [10.451, 9.897, 13.627], [8.264, 2.586, 11.822], [2.627, 9.984, 18.22], [6.479, 4.66, 14.078], [2.77, 8.076, 14.812], [10.364, 2.82, 15.252], [0.669, 1.292, 14.15], [4.599, 6.245, 15.099], [10.113, 1.344, 16.592], [2.151, 2.215, 17.909]]}, "structure_after_r2SCAN": {"cell_angstrom": [10.5, 10.5, 29.0], "elements": "Si Si Si O O Si O Si O O O O O Si O Si O Si O O O Si O O Si O O O O O Si Si Si O Si Si O Si O O O O Si O Si O O O O O Si Si O O O Si Si O O O Si O O Si O O O O O O O O Hf O O O Hf O O O O O O O O O O O Hf Hf O O O O Hf O Hf Hf Hf Hf Hf O O O O Hf O Hf O Hf Hf O O O O Hf O O Hf O Hf Hf Hf O O Hf Hf O Hf Hf O O O O Hf O O O O O O O O O O O Sn Sn O Ce Sn O O Ce O O O O Ce O O O Ce Sn O O O O", "tags": "100000100111101010100010000011111100110000011010001111111110111101101000122212212212222111111221112121211212122211211122211221112212212111221221111111111111111111111111", "positions_angstrom": [[4.561, 6.375, 11.645], [4.351, 6.326, 8.604], [2.448, 8.462, 7.755], [2.838, 4.144, 5.915], [7.627, 9.33, 5.057], [5.653, 1.527, 7.504], [5.143, 0.775, 8.852], [7.677, 0.293, 5.752], [6.146, 0.677, 6.185], [2.467, 2.378, 12.189], [8.159, 7.839, 12.112], [3.907, 6.278, 10.174], [4.457, 3.348, 14.621], [7.079, 5.138, 5.857], [8.371, 9.879, 13.638], [1.261, 4.443, 6.165], [1.882, 3.874, 10.123], [0.442, 7.311, 6.106], [4.295, 5.178, 12.712], [1.574, 8.473, 6.371], [0.241, 3.421, 5.364], [9.214, 2.897, 5.68], [8.604, 5.253, 11.759], [8.537, 1.519, 5.021], [8.112, 7.9, 5.687], [5.745, 7.101, 8.446], [7.882, 7.853, 7.308], [10.353, 6.924, 7.556], [9.769, 3.814, 9.844], [7.759, 10.125, 10.994], [0.105, 7.531, 9.061], [5.026, 4.724, 14.083], [7.743, 6.524, 11.288], [0.422, 6.137, 9.852], [7.291, 6.694, 8.297], [4.309, 4.074, 6.593], [5.914, 9.308, 12.626], [7.517, 9.311, 12.411], [3.362, 9.729, 8.103], [4.557, 2.524, 6.906], [8.149, 4.062, 5.296], [8.451, 0.153, 7.169], [8.473, 1.536, 8.038], [9.563, 8.712, 9.521], [3.718, 0.147, 9.382], [7.405, 5.312, 7.449], [1.487, 8.378, 9.043], [3.285, 7.091, 7.669], [7.002, 2.208, 8.107], [9.685, 7.836, 5.253], [4.345, 9.32, 12.222], [8.522, 3.863, 10.888], [8.047, 6.647, 9.693], [4.414, 3.041, 10.485], [7.066, 3.925, 10.16], [8.051, 4.875, 14.762], [9.28, 10.127, 10.31], [9.134, 0.988, 9.406], [2.647, 1.292, 9.728], [4.376, 4.826, 8.028], [2.845, 2.68, 10.659], [6.145, 6.474, 11.471], [7.596, 5.493, 16.295], [0.63, 4.567, 9.375], [0.984, 4.418, 7.784], [10.376, 10.212, 11.477], [3.959, 7.709, 12.403], [9.368, 2.627, 7.278], [8.673, 10.283, 18.232], [7.318, 6.586, 5.123], [1.026, 5.926, 5.527], [5.529, 4.662, 5.668], [2.018, 10.172, 19.871], [4.472, 6.695, 22.079], [6.959, 1.449, 23.838], [4.472, 10.195, 22.08], [7.049, 3.255, 19.607], [7.001, 6.696, 21.881], [1.754, 6.691, 21.902], [5.867, 4.92, 20.278], [6.958, 4.946, 23.835], [4.159, 1.441, 23.899], [5.814, 1.439, 20.231], [9.399, 8.443, 23.901], [1.713, 4.942, 23.858], [6.959, 8.452, 23.831], [9.728, 3.188, 22.086], [5.144, 1.482, 12.712], [7.233, 10.164, 19.705], [3.526, 1.712, 13.745], [5.808, 8.45, 20.222], [0.693, 4.947, 20.266], [8.567, 3.135, 18.127], [7.001, 10.202, 21.877], [3.01, 6.692, 23.482], [8.287, 8.178, 19.486], [1.89, 6.697, 19.605], [9.895, 4.776, 18.351], [10.846, 1.44, 22.381], [9.724, 1.488, 18.619], [8.252, 10.193, 23.466], [3.149, 8.454, 20.069], [1.755, 10.193, 21.9], [3.338, 9.989, 13.299], [2.841, 4.827, 18.917], [3.01, 3.191, 23.481], [5.048, 8.387, 16.02], [10.843, 4.94, 22.384], [3.173, 1.441, 20.098], [8.251, 6.693, 23.468], [3.01, 10.192, 23.482], [9.728, 10.191, 22.084], [11.105, 8.507, 20.13], [8.241, 1.489, 20.012], [7.003, 3.191, 21.878], [1.992, 3.162, 19.807], [10.391, 4.779, 16.295], [5.664, 3.012, 18.162], [8.251, 3.189, 23.467], [4.159, 8.442, 23.898], [5.59, 4.945, 22.362], [4.618, 1.39, 18.598], [6.964, 6.627, 19.827], [1.756, 3.186, 21.899], [4.474, 3.194, 22.082], [9.892, 8.603, 18.306], [4.454, 8.505, 18.5], [0.808, 7.898, 13.864], [5.589, 8.446, 22.36], [5.591, 1.445, 22.361], [10.8, 6.666, 18.353], [1.714, 8.444, 23.858], [9.397, 4.939, 23.899], [5.832, 6.908, 18.162], [10.844, 8.443, 22.384], [8.298, 5.168, 19.539], [11.084, 1.405, 20.239], [0.743, 10.287, 18.245], [1.715, 1.444, 23.858], [9.401, 1.439, 23.9], [1.95, 3.381, 15.206], [9.729, 6.692, 22.089], [4.158, 4.944, 23.896], [9.577, 8.034, 16.427], [1.986, 6.288, 15.546], [3.5, 0.892, 15.587], [1.934, 0.692, 16.721], [10.513, 6.696, 15.329], [1.584, 9.479, 15.694], [6.263, 2.121, 11.029], [6.146, 6.774, 16.236], [3.024, 7.225, 17.878], [11.064, 3.171, 18.429], [2.946, 4.423, 16.677], [4.12, 9.755, 10.675], [9.068, 5.984, 14.199], [5.809, 10.213, 18.296], [8.632, 3.352, 14.765], [10.544, 9.94, 13.593], [8.293, 2.561, 11.814], [3.279, 10.217, 18.124], [6.632, 4.859, 13.934], [2.992, 8.135, 15.012], [10.508, 2.902, 15.163], [0.693, 1.38, 14.026], [4.649, 5.776, 15.316], [10.534, 1.504, 16.575], [2.85, 2.4, 17.775]]}, "run_times": ["melt and quench of 2 cells with the learned potential PET-MAD, 64 runs (168 atoms): 2,200 to 5,643 s each on 4 vCPUs (AMD EPYC, Intel Xeon).", "r²SCAN relaxation, 127 runs (168 atoms): 482 to 7,716 s each on 16 vCPUs (AMD EPYC, Intel Xeon).", "HSE06 single point, 4 runs (168 atoms): 494 to 1,278 s each on 16 vCPUs (AMD EPYC, Intel Xeon)."]}